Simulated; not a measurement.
{"series": "Si2H6* + Br* → SiH3SiH2* + HBr* on Mo₃Si(110)", "what_changes": "the layer that covers the face", "about": "These values are gathered from the members' own records, and the series may have further members that aren't given here. A pair of members is compared in the methods that have both. The methods disagree on it if two put it in opposite orders, each by more than any stated margin, and it's otherwise too close to tell if one is within that margin. Signs are counted likewise. A percentage is null where the mean size is within the margin. Agreement between methods doesn't show that they're right.", "quantities": [{"quantity": "the top above the reactants, in eV", "methods_and_checks": ["Plane-wave PAW DFT. rev-vdW-DF2 made the structures and vibrations, from starts that learned potentials proposed, and r²SCAN+rVV10, optB88-vdW and RPBE are single points on those structures. optB88-vdW is close kin to rev-vdW-DF2, so their agreement shows little. RPBE has no dispersion, so it binds large fragments too weakly, to the slab and to each other. A star marks what is adsorbed. Energies are electronic, with no zero-point energy unless they say so. PET-MAD ran with D3 dispersion. A covered cell keeps its whole layer, and no barrier to getting through that is counted. Against 15 barriers of small molecules on Ru, Rh, Ir and NiAl, derived from measurements (three are those of functionals that match molecular beams, one of them RPBE), the mean absolute error was 0.41 eV (46% of the mean size) in rev-vdW-DF2, 0.50 (55%) in r²SCAN+rVV10, 0.35 (39%) in optB88-vdW and 0.16 (18%) in RPBE. On average rev-vdW-DF2 put the 7 from the gas 0.56 eV (77%) too low, the 5 splittings on the surface 0.29 eV (31%) too low and the 3 recombinations 0.28 eV (22%) too high. In rev-vdW-DF2, 29 differences between them of over 0.2 eV (0.87 on average) were 58% off, and 86% had the right sign. So rev-vdW-DF2 missed our pass mark (0.2 eV and 25%, with differences under 50% off and 85% right in sign). RPBE met it. Trends between faces are barely tested. No measured case had a halogen, a precursor or a large ligand, or was on Mo or a silicide. That check is of clean faces. Among spectators only two values were checked, water's binding among O on Ru and CO's barrier to burning among O on Rh (with 0.44 of a layer, against the measured 0.5), and the mean absolute error was 0.18 eV (20% of the mean size) in rev-vdW-DF2, 0.33 (37%) in r²SCAN+rVV10, 0.18 (21%) in optB88-vdW and 0.27 (30%) in RPBE. These are too few for a pass."], "members": [{"member": "none", "r²SCAN+rVV10": 1.0, "optB88-vdW": 0.98, "RPBE": 0.93}, {"member": "Br*, 10 in the cell, or 7.4 a nm²", "note": "Its own record lists doubts. ", "rev-vdW-DF2": 1.35, "r²SCAN+rVV10": 1.46, "optB88-vdW": 1.45, "RPBE": 2.09}]}]}